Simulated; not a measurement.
{"formula": "Sc3RhAu2", "space_group": "P4/mmm", "property": "Mössbauer parameters", "of": {"nucleus": "197Au"}, "method": {"name": "r²SCAN", "program": "dft", "known_error": "Those of linear gold(I) were 11 to 38% too small, and those of square-planar gold(III) up to 1.9 mm/s off, most of all where the measured one is near zero."}, "notes": ["Spin–orbit coupling is left out, which can move the gradients at and beside Au. In our tests it moved some heavy elements' by next to nothing, and Bi's in Bi₂Se₃ by over half.", "The line was fitted to shifts from −1.47 to +2.45 mm/s, so one outside that range may be further off."], "values": {"sites": {"Au": {"isomer_shift_mm_per_s": null, "quadrupole_splitting_mm_per_s": -0.32, "Vzz_1e21_V_per_m2": -2.99, "asymmetry": 0, "Vzz_axis": "along c"}}}, "structure": {"cell": {"a": 3.294, "c": 10.19}, "sites": [["Sc", "1a", 0, 0, 0], ["Sc", "2g", 0, 0, 0.3454], ["Rh", "1d", 0.5, 0.5, 0.5], ["Au", "2h", 0.5, 0.5, 0.1745]], "relaxed_in": "r²SCAN", "starting_structure": "a calculated one from the Alexandria database"}, "ground_state": {"method": "r²SCAN", "program": "dft", "energy_above_hull_meV_per_atom": 20, "magnetic_order": "none"}, "notes_on_the_results": {"notes": ["The parameters are for atoms at rest. Velocities are for the γ ray of 77.3 keV. The splitting has the sign of eQVzz, for the ground level's tabulated quadrupole moment Q of +547 mb (Stone, IAEA, INDC(NDS)-0833, 2021).", "At Au the isomer shift comes out as +5.79 mm/s.", "By Löwdin's projections in the DFT code, Au's d orbitals hold 9.60 electrons, and dxy + dx²−y² − (dxz + dyz)/2 − dz² is +0.01, with z along the axis of Vzz. These counts move charge from anions to cations, so they compare only between sites with like neighbours, and to about 0.03 electron. A positive imbalance makes Vzz more positive, but uneven p orbitals, which aren't counted, often outweigh it.", "The isomer shift is against a source in Pt, from the density at the nucleus by a straight line that is fitted to the measured shifts of 12 sites. It misses those by nearly a fifth of their range, so the shift isn't given as a value."]}, "run_times": {"this_property": ["r²SCAN single point with electric field gradients (6 atoms, 3,528 k-points): 32 s on 4 vCPUs (Intel Xeon).", "r²SCAN single point with electric field gradients on a coarser k-mesh as a check (6 atoms, 1,800 k-points): 23 s on 4 vCPUs (Intel Xeon).", "r²SCAN single point (6 atoms, 768 k-points): 16 s on 4 vCPUs (AMD EPYC).", "Together these used 4.7 vCPU-minutes."]}}